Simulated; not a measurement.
{"formula": "ThAu4", "space_group": "C2/m", "property": "band gap", "method": {"name": "HSE06, without phonons or spin–orbit coupling", "program": "dft", "known_error": "In our tests HSE06 closed several narrow gaps, of up to 0.3 eV, and an optical one of 0.75 eV. A zero can also be false where the real crystal has a lower symmetry."}, "caution": "The crystal's structure or ground state is in some doubt; see the notes after the results.", "values": {"band_gap_eV": 0.0, "band_gap_with_spin_orbit_eV": null}, "structure": {"cell": {"a": 8.761, "b": 4.934, "c": 5.31, "beta": 113.68}, "sites": [["Th", "2a", 0, 0, 0], ["Au", "4i", 0.2501, 0, 0.6528], ["Au", "4i", 0.3865, 0, 0.2347]], "relaxed_in": "r²SCAN", "starting_structure": "a calculated one from the Open Quantum Materials Database"}, "ground_state": {"method": "r²SCAN", "program": "dft", "energy_above_hull_meV_per_atom": 50, "band_gap_eV": 0.0, "band_gap_with_spin_orbit_eV": 0.0, "magnetic_order": "none"}, "notes_on_the_results": {"notes": ["HSE06 with spin–orbit coupling wasn't run, since so plain a metal would have no gap with it either.", "The remaining notes are on the crystal's structure and ground state.", "Learned potentials relaxed some other structures of this formula and put them higher, and DFT didn't calculate them, so one may still be lower."]}, "run_times": {"this_property": ["HSE06 single point with band energies (5 atoms, 162 k-points, bands at 12 k-points): 23 s on 16 vCPUs (Intel Xeon)."]}}